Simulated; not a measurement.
{"step": "CH3NC(CH3)(O)NCH3* → Me-amd* + O*", "abbreviations": {"Me-amd": "N,N'-dimethylacetamidinate, C4H9N2"}, "face": "Ru(10-15)", "about": "Part of a network of reactions for the thermal atomic layer deposition of Ru on itself. The slab was cut from the crystal at rev-vdW-DF2's lattice (a = 2.711, c = 4.276 Å), and is 7.2 Å thick, with its lowest 50% of atoms held. It has narrow (0001) terraces, between steps of both close-packed sorts. In rev-vdW-DF2's tests of this slab with Cl, CO and an adatom, a finer k-mesh than the energies' moved an energy of adsorption by up to 0.01 eV (0.6%), a wider cell (where the site was the same) by 0.01 eV (0.6%), and more held layers by 0.13 eV (7.0%), where the percentages are of those energies' mean size.", "method": "Plane-wave PAW DFT in our DFT code. rev-vdW-DF2 made the structures and vibrations, from starts that learned potentials proposed, and r²SCAN+rVV10, optB88-vdW and RPBE are single points on those structures. optB88-vdW is close kin to rev-vdW-DF2, so their agreement shows little, and RPBE has no dispersion, so it binds large fragments too weakly. A star marks what is adsorbed. Each fragment is alone in its cell on a clean face, where a film that grows is crowded and rough. Energies are electronic, with no zero-point energy unless they say so. The slab is Ru80, with its lowest 40 atoms held, in a cell of 1.35 nm² by 25 Å, with a dipole correction. Its k-mesh is 2×2 shifted for structures and 3×3 for energies, which are extrapolated from a Gaussian smearing of 0.2 eV. Each energy had a search for lower electronic states. rev-vdW-DF2's also tested for a magnet, and the other methods have spin only where it found one. Wavenumbers are with the slab held still, so by the reduced mass the stretch of a bond to one of its atoms is too low, by up to about half where that atom is much the lighter. Reactants and products are each at their lowest found, and apart, from runs that aren't among those timed here. Atoms count as bonded within 1.22 times the sum of their covalent radii plus 0.1 Å, and hollows of different stacking aren't told apart.", "search": "The learned potential PET-MAD began 18 scans and 40 guesses with the bonds half made, and refined the lowest, which it also tried at 24 other places. Another learned potential climbed from 32 copies of the lowest tops. DFT tried 3 of the lowest paths, and a lower one may exist. Moves between sites and conformers are taken to be faster than the step. One calculator jumped between all these structures, which is the likely cause of any warning on its trajectory's energy.", "known_errors": ["Against 15 barriers of small molecules on Ru, Rh, Ir and NiAl, derived from measurements (three are those of functionals that match molecular beams, one of them RPBE), the mean absolute error was 0.41 eV (46% of the mean size) in rev-vdW-DF2, 0.50 (55%) in r²SCAN+rVV10, 0.35 (39%) in optB88-vdW and 0.16 (18%) in RPBE. On average rev-vdW-DF2 put the 7 from the gas 0.56 eV (77%) too low, the 5 splittings on the surface 0.29 eV (31%) too low and the 3 recombinations 0.28 eV (22%) too high. In rev-vdW-DF2, 29 differences between them of over 0.2 eV (0.87 on average) were 58% off, and 86% had the right sign. So rev-vdW-DF2 missed our pass mark (0.2 eV and 25%, with differences under 50% off and 85% right in sign). RPBE met it. Trends between faces are barely tested. No measured case had a halogen, a precursor or a large ligand, or was on Mo or a silicide.", "A random 162 steps were searched again on PET-MAD alone, about three times as hard and from another seed. In rev-vdW-DF2 its top was over 0.1 eV lower (about 14% of a typical barrier) in 24, and that much higher in 11. Only 10 of the lower ones were converged saddles that lead to the products, and those were at most 0.5 eV lower.", "As a test of the program alone, VASP made r²SCAN+rVV10 single points on the same structures for 1099 steps of smaller fragments without spin. Its barriers differed from our DFT code's by a mean 0.004 eV (0.6% of their mean size), and by at most 0.03."], "outcome": "The top is a saddle that was converged on DFT's forces, with a negative curvature along its mode. DFT relaxations from its two sides gave the structures before and after it. Those could stop at 0.05 eV/Å, so either may be a shelf and no true minimum.", "top_above_the_reactants_eV": {"rev-vdW-DF2": 0.5, "r²SCAN+rVV10": 0.59, "optB88-vdW": 0.45, "RPBE": 0.41, "range": "0.18 eV, 37% of their mean size (0.14 eV without RPBE)"}, "reaction_energy_eV": {"rev-vdW-DF2": -1.36, "r²SCAN+rVV10": -1.32, "optB88-vdW": -1.44, "RPBE": -2.19, "range": "0.87 eV, 55% of their mean size (0.12 eV without RPBE)", "signs": "agree"}, "rates": {"about": "By transition-state theory, at kT/h over the highest in free energy of the top and the two sides, with no tunnelling, diffusion or count of equivalent paths. Where two fragments meet, a constant is per site, and is to be multiplied by both coverages. The adsorbate's atoms vibrate harmonically on a rigid slab, with imaginary modes and those under 50 cm⁻¹ raised to that, which understates the entropy of what is loosely bound.", "°C": [200, 300, 400], "forward": {"rev-vdW-DF2_zero_point_change_to_the_top_eV": -0.05, "rev-vdW-DF2_prefactor_over_the_top_at_300_°C_per_s": "2.2e+13", "log10_rate_constant_per_s": {"rev-vdW-DF2": [8.5, 9.4, 10.1], "r²SCAN+rVV10": [7.6, 8.6, 9.4], "optB88-vdW": [9.0, 9.8, 10.4], "RPBE": [9.5, 10.2, 10.7], "range": [1.9, 1.6, 1.3], "range_without_RPBE": [1.4, 1.2, 1.0]}}, "backward": {"rev-vdW-DF2_zero_point_change_to_the_top_eV": -0.03, "rev-vdW-DF2_prefactor_over_the_top_at_300_°C_per_s": "1.4e+11", "log10_rate_constant_per_s": {"rev-vdW-DF2": [-8.3, -4.9, -2.6], "r²SCAN+rVV10": [-8.9, -5.4, -2.9], "optB88-vdW": [-8.7, -5.3, -2.8], "RPBE": [-16.3, -11.5, -8.2], "range": [8.0, 6.6, 5.6], "range_without_RPBE": [0.6, 0.5, 0.3]}}}, "in_rev-vdW-DF2": {"apart": {"CH3NC(CH3)(O)NCH3*": "N to 2 Ru (×2); O to 1 Ru", "Me-amd*": "N to 1 Ru (×2)", "O*": "O to 2 Ru"}, "along_the_path": {"before": {"eV_against_the_top_on_the_structures_mesh": -0.28, "parting_C6–O11_Å": 1.44, "bonded": "N to 2 Ru; O to 2 Ru; N to 1 Ru"}, "top": {"eV_against_the_top_on_the_structures_mesh": 0.0, "parting_C6–O11_Å": 1.94, "bonded": "N to 2 Ru; O to 2 Ru; N to 1 Ru"}, "after": {"eV_against_the_top_on_the_structures_mesh": -0.77, "parting_C6–O11_Å": 3.76, "bonded": "N to 2 Ru; O to 2 Ru; N to 1 Ru"}}, "at_the_top": {"bonds_to_the_slab_Å": {"N5–Ru(s)": [2.13, 2.15], "O11–Ru(s)": [1.92, 2.05], "N12–Ru(s)": [2.1]}, "own_bonds_Å": {"C1–N5": 1.49, "N5–C6": 1.46, "C6–C7": 1.51, "C6–N12": 1.33, "N12–C13": 1.46}, "bader_charge_e": -1.16, "bader_charges_e": {"C1": 0.27, "N5": -0.95, "C6": 0.94, "C7": 0.03, "O11": -0.84, "N12": -1.07, "C13": 0.33}, "work_function_eV": {"clean": 4.87, "with_it": 4.15}, "d_band_centre_of_the_bonded_atoms_when_clean_eV": -1.45, "largest_move_of_a_slab_atom_Å": 0.13, "wavenumbers_cm-1": "251i 105 127 146 164 215 242 258 268 279 286 339 359 370 404 455 561 592 643 784 926 963 999 1046 1061 1069 1081 1097 1174 1334 1352 1355 1367 1390 1402 1410 1416 1434 1442 2764 2784 2847 2907 2943 2957 2960 3014 3043", "structure_Å": "C1 0.00 0.00 1.56; H2 0.47 0.11 2.56; H3 0.47 -0.86 1.04; H4 -1.08 -0.24 1.68; N5 0.17 1.23 0.75; C6 -0.53 2.27 1.49; C7 0.07 2.65 2.82; H8 1.16 2.55 2.77; H9 -0.17 3.69 3.07; H10 -0.31 2.00 3.63; O11 0.08 3.86 0.55; N12 -1.84 2.35 1.27; C13 -2.64 3.07 2.25; H14 -2.50 2.67 3.27; H15 -3.72 2.93 2.00; H16 -2.43 4.15 2.25; Ru(s) -0.21 1.11 -1.36; Ru(s) 2.10 1.39 -0.14; Ru(s) -0.50 3.86 -1.41; Ru(s) 1.84 4.09 -0.18; Ru(s) -2.55 2.23 -0.70"}}, "run_times": ["a search for a fragment's poses with the learned potential PET-MAD (96 atoms): 1,744 s on 16 vCPUs (Intel Xeon).", "a search for a step's saddles with the learned potential PET-MAD (96 atoms): 1,202 s on 16 vCPUs (AMD EPYC).", "rev-vdW-DF2 search for a saddle and its ends in our DFT code, with the learned potential PET-MAD choosing the steps, 2 runs (96 atoms): 838 to 916 s each on 16 vCPUs (AMD EPYC).", "rev-vdW-DF2 relaxation of a slab in our DFT code (80 atoms): 45 s on 16 vCPUs (AMD EPYC).", "rev-vdW-DF2 single point on a slab in our DFT code, with a search for lower electronic states, 3 runs (80 to 96 atoms): 31 to 407 s each on 16 vCPUs (AMD EPYC).", "r²SCAN+rVV10 single point on a slab in our DFT code, with a search for lower electronic states, 2 runs (80 to 96 atoms): 170 to 258 s each on 16 vCPUs (AMD EPYC).", "optB88-vdW single point on a slab in our DFT code, with a search for lower electronic states, 2 runs (80 to 96 atoms): 45 to 81 s each on 16 vCPUs (AMD EPYC).", "RPBE single point on a slab in our DFT code, with a search for lower electronic states, 2 runs (80 to 96 atoms): 39 to 45 s each on 16 vCPUs (AMD EPYC).", "searches for saddles and their ends with a learned potential, and not DFT (96 atoms): 8 s on one shared H100.", "rev-vdW-DF2 force constants of an adsorbate by finite differences in our DFT code, 3 runs (96 atoms): 657 to 2,401 s each on 16 vCPUs (AMD EPYC, Intel Xeon)."]}